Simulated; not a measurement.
{"formula": "WSe2", "space_group": "R3m", "property": "point defect", "of": {"defect": "As on Se's site", "site": ["Se", "3a", 0, 0, 0.2491]}, "method": {"name": "HSE06 supercell at one k-point, with the atoms held where r²SCAN+rVV10 left them after a search in PBEsol, and corrected for its size", "program": "VASP 6.6.1, with our DFT code for the band gap and the permittivities, and pydefect 0.10.1 for the correction"}, "notes": ["Charges from +3 to −1 were calculated, in a supercell of 48 atoms whose images lie 10.1 Å apart. There, at one mean-value k-point, away from Γ, VASP relaxed 15 defect structures with PBEsol, and then, with r²SCAN+rVV10, the best at each charge that the defect held. A relaxation stops, often at its first step in the second functional, once it is predicted to gain under 4 meV more in the first or 8 meV in the second, and that gain is counted. One that runs out of steps may have up to 50 meV left. The size correction (after Kumagai and Oba) uses a static permittivity of 6.3 to 14.6 by axis. Of two sites it is on the one that is lowest at a charge of −1, by 0.00 eV in PBEsol. Its other charges were started only there, and on another site its levels may differ.", "Only the nearest neighbours are listed, so longer bonds may be left out.", "A shallow level's depth isn't the hybrid's own, since the model takes its mass and permittivity from the study in r²SCAN.", "The remaining notes are on the crystal's structure and ground state.", "The gap in r²SCAN+rVV10 is typically 20 to 30% too narrow, by our tests.", "With spin–orbit coupling a gap in r²SCAN+rVV10 is usually too narrow, so it needn't be nearer the real one than the gap without."], "values": {"host_band_gap_eV": 1.54, "stable_charges": [0, -1], "transition_levels": [{"charges": "0/-1", "above_valence_band_eV": 0.09, "below_conduction_band_eV": 1.45, "kind": "shallow acceptor"}]}, "structure": {"cell": {"a": 3.302, "c": 19.741}, "sites": [["W", "3a", 0, 0, 0], ["Se", "3a", 0, 0, 0.2491], ["Se", "3a", 0, 0, 0.4177]], "relaxed_in": "r²SCAN+rVV10", "starting_structure": "a calculated one from the Alexandria database"}, "ground_state": {"method": "r²SCAN+rVV10", "program": "our DFT code", "energy_above_hull_meV_per_atom": 0, "magnetic_order": "none"}, "notes_on_the_results": {"notes": ["VASP then ran HSE06 on two of the defect's structures and on the perfect cell, with the atoms held. Those are the states that were stable in r²SCAN or might become so, and the hybrid hasn't tested any other charge. The valence-band top is the perfect cell's highest level, moved by r²SCAN's step from its k-point to the true top, and the gap of 1.5 eV is HSE06's by our DFT code. These values leave out spin–orbit coupling, which narrows the ground state's gap by 0.15 eV.", "As the Fermi level rises through the gap, the defect's charge goes from 0 to −1. (0/−1) is shallow: no deeper state of its hole was found, and a hydrogen-like model with a calculated band mass of 0.84 free-electron masses binds it by roughly 0.094 eV. No positive state was found to be stable in the gap.", "Counting from the valence-band top, the study from r²SCAN+rVV10's energies, in the same gap, has (0/−1) shallow, about 0.094 eV from the valence-band top by a hydrogen-like model.", "At a charge of −1, it has 3 W at 2.55 Å, where Se had 3 W at 2.53 Å."], "on_the_method": {"known_error": "Only two deep acceptors' levels were checked, which were 0.06 and 0.13 eV deeper than measured."}}, "run_times": {"this_property": ["Our DFT code, r²SCAN single point, 2 runs (3 atoms): 5 s (196 k-points) and 8 s (722 k-points) on 4 vCPUs (AMD EPYC).", "Our DFT code, r²SCAN single point with band energies, 4 runs (3 atoms): from 5 s (196 k-points, bands at 26 k-points) to 8 s (196 k-points, bands at 112 k-points) on 4 vCPUs (AMD EPYC), summing to 24 s.", "Our DFT code, HSE06 single point with band energies (3 atoms, 256 k-points, bands at 4 k-points): 21 s on 16 vCPUs (AMD EPYC).", "Our DFT code, r²SCAN DFPT Γ-point phonons, permittivity and Born charges with their ground state (3 atoms, 256 k-points, further k-points of its own for the field's response): 15 s on 4 vCPUs (AMD EPYC).", "pydefect, finite-size charge corrections, 18 runs: 2 to 3 s each on 4 vCPUs, summing to 40 s.", "Its runs, timed or not, include those on the perfect crystal, and the semilocal search for the defect's structures."]}}